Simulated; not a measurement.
{"film": "amorphous In–Zn oxide (In:Zn = 1:3)", "defect": "one added H", "method": "Plane-wave PAW DFT in VASP 6.6.1, with the potentials In_d, Ga_d_GW, Zn, O and H, at 450 eV, in a periodic amorphous cell of about 72 metal atoms, made self-consistent at the one k-point (¼, ¼, ¼). Each run begins with a rough one in PBEsol, which in a charged cell gives a BRMIX warning, as it starts from neutral atoms. Every run is a single point at a structure that r²SCAN relaxed in our DFT code, in a cell that a learned potential had quenched. A defect's structure is a minimum from a search about one site. It needn't be the lowest there, nor its charge the stable one. The cell has one defect for about 100 O, and a uniform background cancels any charge. Its O are matched to the perfect film's by the least movement, which also names any vacant site, and a distance from the defect is from the nearest of that site and its H. r²SCAN and LAK are meta-GGAs, and HSE06 is a screened hybrid. A quadrupole coupling, as NMR sees it, is C_Q = eQV_zz/h, where V_zz is the largest principal value in size of the electric field gradient at the nucleus, with the atoms at rest and no spin. η is that tensor's asymmetry, from 0 to 1, and near 1 the sign of C_Q means little. Q is 2.85783 for ²H, −25.58 for ¹⁷O, 772 for ¹¹⁵In, 107 for ⁷¹Ga and 122 for ⁶⁷Zn, in mb (Pyykkö, Mol. Phys. 116, 1328, 2018), the last good to 8%. The cores are frozen, so their polarisation is left out. The atoms described are any H, any hydroxyl's O, the nearest metal to any H on metal and, where electrons are trapped, the nearby metal or pair of metals whose spheres gain most s electrons in r²SCAN. Beside an H, those must also match the metals that hold the electrons in our DFT code. If that leaves no O or no metal, the most changed one is added, which is that within 4 Å whose 1s level the defect moves most, up or down. In, Ga and Zn count as bonded to O within 2.65, 2.35 and 2.5 Å, and to H within 2.45, 2.2 and 2.25, and H to O within 1.3. Sites with no such form, which can be most of them, give no value. Two sites that lead to one form count once, and a quantity is over those that have it in all its methods.", "film's_making": "The film is modelled by 7 cubic, periodic and stoichiometric cells of 153 atoms, with no surface and no hydrogen of their own. A learned potential cooled each from a melt, at 30 K/ps from 1,900 to 700 K, at no pressure. Most compositions were cooled more slowly, but those like this one then tend to crystallise. 3 more of this film's cells were dropped for beginning to crystallise. r²SCAN relaxed the cells to zero pressure, though a cube keeps a shear stress of about 1 GPa, and aged them: it put a vacancy (neutral, and +2) or a proton at each O, or a hydride beside each metal atom, relaxed, undid that and relaxed again, and kept any form that was over 0.04 eV lower with no O–O or metal–metal bond. A wider search can still find lower ones. A sputtered or ALD film isn't made so, and its structure may differ.", "known_errors": "Against PySCF's r²SCAN with all electrons in 11 small molecules, the gradients at In, Ga and Zn were on average 10 to 12% too small with the usual potentials, and 2 to 4% with semicore ones, which free the next s and p shells. With either they were about 4% too small at O, and 3% too large at H. In four cells of amorphous InGaZnO₄, semicore potentials raised In's by 10%, Ga's by 9% and Zn's by 4%. No value here is corrected for that. In five defects' cells with the usual potentials, a cutoff of 600 eV or four k-points moved an element's in r²SCAN by under 1% on average. No larger cell was tried, and no second code has repeated a film.", "lab_check": "Against seven measured couplings of Zn, Ga and O in crystalline oxides and hydroxides, r²SCAN's median miss was 20%, which misses our bar of 15%, LAK's 20% and HSE06's 18%. r²SCAN's were 20 to 26% too small at three Ga, 43% at the one Zn, and up to 17% too large at three O. With semicore potentials, which we tried afterwards, its median miss was 18%. We found none at In or H, or in a film.", "summary_of": "Quadrupole couplings", "density_g/cm³": 6.03, "cells": 7, "the size of ²H's C_Q at a hydroxyl's H at charge +1, in MHz": {"values": 31, "how_many_of_those_are_of_a_form_that": {"lies over another that a wider search found at its site": 7}, "mean": {"r²SCAN": 0.217, "LAK": 0.215, "HSE06": 0.217}, "standard_deviation": {"r²SCAN": 0.056, "LAK": 0.058, "HSE06": 0.057}, "least": {"r²SCAN": 0.078, "LAK": 0.071, "HSE06": 0.076}, "most": {"r²SCAN": 0.296, "LAK": 0.297, "HSE06": 0.298}, "mean_by_the_atom's_neighbours,_or_for_a_hydroxyl's_H_by_its_O's": {"In2Zn (6 values)": {"r²SCAN": 0.192, "LAK": 0.189, "HSE06": 0.192}, "InZn (4 values)": {"r²SCAN": 0.196, "LAK": 0.193, "HSE06": 0.196}, "InZn2 (8 values)": {"r²SCAN": 0.237, "LAK": 0.236, "HSE06": 0.238}, "Zn3 (12 values)": {"r²SCAN": 0.218, "LAK": 0.216, "HSE06": 0.219}}}, "the size of ²H's C_Q at a hydroxyl's H at charge −1 (with two electrons trapped on metals), in MHz": {"values": 29, "how_many_of_those_are_of_a_form_that": {"is shallow in r²SCAN, and may ionise in a larger cell": 28, "leaves a lasting rearrangement of the film": 15, "is of a sort that in HSE06 is almost never as stable as charge +1, except in Ga-rich films with no In": 29, "lies over another that a wider search found at its site": 4}, "mean": {"r²SCAN": 0.231, "LAK": 0.229, "HSE06": 0.232}, "standard_deviation": {"r²SCAN": 0.053, "LAK": 0.055, "HSE06": 0.054}, "most": {"r²SCAN": 0.301, "LAK": 0.301, "HSE06": 0.303}, "mean_by_the_atom's_neighbours,_or_for_a_hydroxyl's_H_by_its_O's": {"In2Zn (3 values)": {"r²SCAN": 0.205, "LAK": 0.202, "HSE06": 0.206}, "InZn2 (14 values)": {"r²SCAN": 0.224, "LAK": 0.222, "HSE06": 0.225}, "Zn3 (7 values)": {"r²SCAN": 0.235, "LAK": 0.233, "HSE06": 0.236}}}, "the size of ²H's C_Q at an H on metal at charge −1, in MHz": {"values": 28, "how_many_of_those_are_of_a_form_that": {"is of a sort that usually isn't the lowest at this charge": 28, "leaves a lasting rearrangement of the film": 9, "is shallow in r²SCAN, and may ionise in a larger cell": 1, "relaxes to another structure in HSE06": 1}, "mean": {"r²SCAN": 0.056, "LAK": 0.058, "HSE06": 0.058}, "standard_deviation": {"r²SCAN": 0.014, "LAK": 0.014, "HSE06": 0.014}, "least": {"r²SCAN": 0.026, "LAK": 0.027, "HSE06": 0.027}, "most": {"r²SCAN": 0.088, "HSE06": 0.09}, "mean_by_the_atom's_neighbours,_or_for_a_hydroxyl's_H_by_its_O's": {"InZn (3 values)": {"r²SCAN": 0.069, "LAK": 0.071, "HSE06": 0.071}, "InZn2 (4 values)": {"r²SCAN": 0.051, "LAK": 0.052, "HSE06": 0.052}, "Zn2 (15 values)": {"r²SCAN": 0.055, "LAK": 0.056, "HSE06": 0.057}, "Zn3 (3 values)": {"r²SCAN": 0.06, "LAK": 0.061, "HSE06": 0.061}}}, "the size of ¹¹⁵In's C_Q at a metal with a share of the trapped electrons at charge −1 (with two electrons trapped on metals), in MHz": {"values": 25, "how_many_of_those_are_of_a_form_that": {"is shallow in r²SCAN, and may ionise in a larger cell": 24, "leaves a lasting rearrangement of the film": 13, "lies over another that a wider search found at its site": 4, "is of a sort that in HSE06 is almost never as stable as charge +1, except in Ga-rich films with no In": 25}, "mean": {"r²SCAN": 218, "LAK": 229, "HSE06": 236}, "standard_deviation": {"r²SCAN": 84, "LAK": 85, "HSE06": 89}, "most": {"r²SCAN": 392, "LAK": 409, "HSE06": 419}, "mean_by_the_atom's_neighbours,_or_for_a_hydroxyl's_H_by_its_O's": {"3 O (7 values)": {"r²SCAN": 312, "LAK": 322, "HSE06": 334}, "4 O (15 values)": {"r²SCAN": 191, "LAK": 202, "HSE06": 207}, "5 O (3 values)": {"r²SCAN": 137, "LAK": 144, "HSE06": 150}}}, "the size of ¹¹⁵In's C_Q at the most changed metal within 4 Å at charge +1, in MHz": {"values": 6, "how_many_of_those_are_of_a_form_that": {"leaves a lasting rearrangement of the film": 2, "lies over another that a wider search found at its site": 1}, "mean": {"r²SCAN": 203, "LAK": 202, "HSE06": 214}, "standard_deviation": {"r²SCAN": 92, "LAK": 91, "HSE06": 97}, "least": {"r²SCAN": 33, "LAK": 35, "HSE06": 36}, "most": {"r²SCAN": 293, "LAK": 291, "HSE06": 312}, "mean_by_the_atom's_neighbours,_or_for_a_hydroxyl's_H_by_its_O's": {"5 O (3 values)": {"r²SCAN": 229, "LAK": 226, "HSE06": 242}, "6 O (3 values)": {"r²SCAN": 177, "LAK": 177, "HSE06": 187}}}, "the size of ¹⁷O's C_Q at a hydroxyl's O at charge +1, in MHz": {"values": 31, "how_many_of_those_are_of_a_form_that": {"lies over another that a wider search found at its site": 7}, "mean": {"r²SCAN": 4.67, "LAK": 5.0, "HSE06": 4.7}, "standard_deviation": {"r²SCAN": 1.13, "LAK": 1.16, "HSE06": 1.13}, "least": {"r²SCAN": 2.22, "LAK": 2.37, "HSE06": 2.17}, "most": {"r²SCAN": 6.65, "LAK": 7.0, "HSE06": 6.65}, "mean_by_the_atom's_neighbours,_or_for_a_hydroxyl's_H_by_its_O's": {"In2Zn (6 values)": {"r²SCAN": 4.12, "LAK": 4.41, "HSE06": 4.13}, "InZn (4 values)": {"r²SCAN": 4.66, "LAK": 4.94, "HSE06": 4.68}, "InZn2 (8 values)": {"r²SCAN": 5.03, "LAK": 5.39, "HSE06": 5.06}, "Zn3 (12 values)": {"r²SCAN": 4.61, "LAK": 4.94, "HSE06": 4.66}}}, "the size of ¹⁷O's C_Q at a hydroxyl's O at charge −1 (with two electrons trapped on metals), in MHz": {"values": 29, "how_many_of_those_are_of_a_form_that": {"is shallow in r²SCAN, and may ionise in a larger cell": 28, "leaves a lasting rearrangement of the film": 15, "is of a sort that in HSE06 is almost never as stable as charge +1, except in Ga-rich films with no In": 29, "lies over another that a wider search found at its site": 4}, "mean": {"r²SCAN": 5.06, "LAK": 5.36, "HSE06": 5.09}, "standard_deviation": {"r²SCAN": 1.31, "LAK": 1.31, "HSE06": 1.32}, "most": {"r²SCAN": 7.11, "LAK": 7.55, "HSE06": 7.14}, "mean_by_the_atom's_neighbours,_or_for_a_hydroxyl's_H_by_its_O's": {"In2Zn (3 values)": {"r²SCAN": 4.57, "LAK": 4.87, "HSE06": 4.58}, "InZn2 (14 values)": {"r²SCAN": 4.86, "LAK": 5.18, "HSE06": 4.87}, "Zn3 (7 values)": {"r²SCAN": 5.13, "LAK": 5.43, "HSE06": 5.16}}}, "the size of ¹⁷O's C_Q at the most changed O within 4 Å at charge −1, in MHz": {"values": 28, "how_many_of_those_are_of_a_form_that": {"is of a sort that usually isn't the lowest at this charge": 28, "leaves a lasting rearrangement of the film": 9, "is shallow in r²SCAN, and may ionise in a larger cell": 1, "relaxes to another structure in HSE06": 1}, "mean": {"r²SCAN": 2.67, "LAK": 2.52, "HSE06": 2.79}, "standard_deviation": {"r²SCAN": 1.16, "LAK": 1.1, "HSE06": 1.19}, "least": {"r²SCAN": 0.63, "LAK": 0.5, "HSE06": 0.8}, "most": {"r²SCAN": 4.95, "LAK": 4.67, "HSE06": 5.15}, "mean_by_the_atom's_neighbours,_or_for_a_hydroxyl's_H_by_its_O's": {"In2Zn2 (7 values)": {"r²SCAN": 1.93, "LAK": 1.81, "HSE06": 2.03}, "InZn3 (13 values)": {"r²SCAN": 2.73, "LAK": 2.57, "HSE06": 2.86}, "Zn4 (5 values)": {"r²SCAN": 2.85, "LAK": 2.73, "HSE06": 2.94}}}, "the size of ⁶⁷Zn's C_Q at a metal with a share of the trapped electrons at charge −1 (with two electrons trapped on metals), in MHz": {"values": 20, "how_many_of_those_are_of_a_form_that": {"is shallow in r²SCAN, and may ionise in a larger cell": 20, "leaves a lasting rearrangement of the film": 9, "is of a sort that in HSE06 is almost never as stable as charge +1, except in Ga-rich films with no In": 20, "lies over another that a wider search found at its site": 3}, "mean": {"r²SCAN": 22.4, "LAK": 23.1, "HSE06": 23.3}, "standard_deviation": {"r²SCAN": 8.7, "LAK": 8.8, "HSE06": 8.7}}, "the size of ⁶⁷Zn's C_Q at the most changed metal within 4 Å at charge +1, in MHz": {"values": 25, "how_many_of_those_are_of_a_form_that": {"leaves a lasting rearrangement of the film": 9, "lies over another that a wider search found at its site": 6}, "mean": {"r²SCAN": 26.8, "LAK": 27.4, "HSE06": 27.4}, "standard_deviation": {"r²SCAN": 14.5, "LAK": 14.7, "HSE06": 14.6}, "least": {"r²SCAN": 7.5, "LAK": 7.8, "HSE06": 7.8}, "most": {"r²SCAN": 56.5, "LAK": 57.5, "HSE06": 57.4}, "mean_by_the_atom's_neighbours,_or_for_a_hydroxyl's_H_by_its_O's": {"3 O (5 values)": {"r²SCAN": 49.8, "LAK": 50.7, "HSE06": 50.6}, "4 O (20 values)": {"r²SCAN": 21.1, "LAK": 21.5, "HSE06": 21.7}}}, "the size of ⁶⁷Zn's C_Q at the nearest metal to an H on metal at charge −1, in MHz": {"values": 26, "how_many_of_those_are_of_a_form_that": {"is of a sort that usually isn't the lowest at this charge": 26, "leaves a lasting rearrangement of the film": 9, "is shallow in r²SCAN, and may ionise in a larger cell": 1, "relaxes to another structure in HSE06": 1}, "mean": {"r²SCAN": 17.3, "LAK": 17.7, "HSE06": 17.9}, "standard_deviation": {"r²SCAN": 7.5, "LAK": 7.7, "HSE06": 7.7}, "least": {"r²SCAN": 7.0, "LAK": 7.3, "HSE06": 7.6}, "most": {"r²SCAN": 44.1, "LAK": 45.0, "HSE06": 45.3}, "mean_by_the_atom's_neighbours,_or_for_a_hydroxyl's_H_by_its_O's": {"3 O and 1 H (20 values)": {"r²SCAN": 18.0, "LAK": 18.3, "HSE06": 18.5}, "4 O and 1 H (5 values)": {"r²SCAN": 15.3, "LAK": 15.9, "HSE06": 16.1}}}}